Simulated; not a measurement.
{"series": "Zr through sheets with a six-atom hole (one ring) whose 6 rim atoms each carry one H", "what_changes": "the sheet", "about": "These values are gathered from the members' own records, and the series may have further members that aren't given here. A pair of members is compared in the methods that have both. The methods disagree on it if two put it in opposite orders, each by more than any stated margin, and it's otherwise too close to tell if one is within that margin. Signs are counted likewise. A percentage is null where the mean size is within the margin. Agreement between methods doesn't show that they're right.", "quantities": [{"quantity": "the barrier for one neutral atom to pass through, from where it lands on the upper face (0 where it falls into the opening; a low one can hide a deep trap, as it leaves out the energy to get away), in eV", "methods_and_checks": ["Plane-wave PAW DFT in our DFT code, on a neutral, free-standing sheet. r²SCAN+rVV10 (in TaS₂ and NbS₂, rev-vdW-DF2) relaxed the minima and paths, which the learned potential PET-MAD-S 1.6 proposed, and the other functionals are single points at its structures. The barriers are unchecked, as we found no measured one for a metal's passage through a known opening. Against related measurements, mostly on supported sheets or bulk crystals, r²SCAN+rVV10 missed two of our marks. Taking a top under the free atom's energy plus 0.3 eV as passable, it gave 4 of 5 reported outcomes (3 of them inferred with DFT's help), but not the only one that was blocked, Au at bilayer silica. For K on graphene it gave a binding 46% (0.46 eV) stronger, and a height just over 7% lower, than those on graphite, against marks of 25% and 7%. It met our marks on 6 bond lengths in graphene's holes (1.2% off on average; 4 are EXAFS fits of N-doped carbon powders) and on adatoms' sites and magnetism (5 of 6 right, but not Co's site). The search can miss a lower path or minimum. A second one, with other random starts and twice the effort, moved 5 of 58 random cases' barriers by over 0.1 eV: one down by 0.4 eV (53%), and four up by 8 to 14%. Another learned potential led DFT to a barrier over 0.1 eV lower in 2 of 27 (by 4 to 5%), and to such a deeper minimum in 1 of 28 (by 7% of its binding). Cells about twice as large moved 10 barriers by 0.05 eV on average (1.5% of their mean, but 45% of the smallest), and their binding energies by up to 7%, though the cases that depend most on the k-mesh weren't among them. In 4 cases VASP, on the same structures, differed by up to 0.02 eV in the barrier (at most 8%) and up to 0.13 eV in the binding energy (29% of that one)."], "members": [{"member": "graphene", "r²SCAN+rVV10": 0.82, "HSE06+rVV10": 0.96, "rev-vdW-DF2": 0.81, "RPBE": 0.9}, {"member": "monolayer h-BN", "r²SCAN+rVV10": 0.27, "HSE06+rVV10": 0.31, "rev-vdW-DF2": 0.24, "RPBE": 0.2}], "agreement": {"margin": 0.1, "all methods": {"on_each_member's_sign": {"agree": 2, "disagree": 0}, "on_each_pair's_order": {"agree": 1, "disagree": 0}}, "HSE06+rVV10 against r²SCAN+rVV10": {"on_each_member's_sign": {"agree": 2, "disagree": 0}, "on_each_pair's_order": {"agree": 1, "disagree": 0}, "mean_difference": 0.09, "mean_absolute_difference_as_percent_of_the_mean_size": 16.5, "mean_absolute_difference_in_changes_between_members_as_percent_of_their_mean_size": 18.2}, "rev-vdW-DF2 against r²SCAN+rVV10": {"on_each_member's_sign": {"agree": 2, "disagree": 0}, "on_each_pair's_order": {"agree": 1, "disagree": 0}, "mean_difference": -0.02, "mean_absolute_difference_as_percent_of_the_mean_size": 3.7, "mean_absolute_difference_in_changes_between_members_as_percent_of_their_mean_size": 3.6}, "RPBE against r²SCAN+rVV10": {"on_each_member's_sign": {"agree": 2, "disagree": 0}, "on_each_pair's_order": {"agree": 1, "disagree": 0}, "mean_difference": 0.005, "mean_absolute_difference_as_percent_of_the_mean_size": 13.8, "mean_absolute_difference_in_changes_between_members_as_percent_of_their_mean_size": 27.3}}}, {"quantity": "the atom's binding energy in the deepest minimum that was found at the opening with the sheet's atoms in their places, from the free atom (positive where it binds), in eV", "methods_and_checks": ["Plane-wave PAW DFT in our DFT code, on a neutral, free-standing sheet. r²SCAN+rVV10 (in TaS₂ and NbS₂, rev-vdW-DF2) relaxed the minima and paths, which the learned potential PET-MAD-S 1.6 proposed, and the other functionals are single points at its structures. The barriers are unchecked, as we found no measured one for a metal's passage through a known opening. Against related measurements, mostly on supported sheets or bulk crystals, r²SCAN+rVV10 missed two of our marks. Taking a top under the free atom's energy plus 0.3 eV as passable, it gave 4 of 5 reported outcomes (3 of them inferred with DFT's help), but not the only one that was blocked, Au at bilayer silica. For K on graphene it gave a binding 46% (0.46 eV) stronger, and a height just over 7% lower, than those on graphite, against marks of 25% and 7%. It met our marks on 6 bond lengths in graphene's holes (1.2% off on average; 4 are EXAFS fits of N-doped carbon powders) and on adatoms' sites and magnetism (5 of 6 right, but not Co's site). The search can miss a lower path or minimum. A second one, with other random starts and twice the effort, moved 5 of 58 random cases' barriers by over 0.1 eV: one down by 0.4 eV (53%), and four up by 8 to 14%. Another learned potential led DFT to a barrier over 0.1 eV lower in 2 of 27 (by 4 to 5%), and to such a deeper minimum in 1 of 28 (by 7% of its binding). Cells about twice as large moved 10 barriers by 0.05 eV on average (1.5% of their mean, but 45% of the smallest), and their binding energies by up to 7%, though the cases that depend most on the k-mesh weren't among them. In 4 cases VASP, on the same structures, differed by up to 0.02 eV in the barrier (at most 8%) and up to 0.13 eV in the binding energy (29% of that one)."], "members": [{"member": "graphene", "note": "In r²SCAN+rVV10 a minimum away from the opening lies 0.05 eV deeper.", "r²SCAN+rVV10": 2.24, "HSE06+rVV10": 2.4, "rev-vdW-DF2": 2.55, "RPBE": 1.88}, {"member": "monolayer h-BN", "r²SCAN+rVV10": 1.25, "HSE06+rVV10": 1.29, "rev-vdW-DF2": 1.56, "RPBE": 0.9}], "agreement": {"margin": 0.1, "all methods": {"on_each_member's_sign": {"agree": 2, "disagree": 0}, "on_each_pair's_order": {"agree": 1, "disagree": 0}}, "HSE06+rVV10 against r²SCAN+rVV10": {"on_each_member's_sign": {"agree": 2, "disagree": 0}, "on_each_pair's_order": {"agree": 1, "disagree": 0}, "mean_difference": 0.1, "mean_absolute_difference_as_percent_of_the_mean_size": 5.7, "mean_absolute_difference_in_changes_between_members_as_percent_of_their_mean_size": 12.1}, "rev-vdW-DF2 against r²SCAN+rVV10": {"on_each_member's_sign": {"agree": 2, "disagree": 0}, "on_each_pair's_order": {"agree": 1, "disagree": 0}, "mean_difference": 0.31, "mean_absolute_difference_as_percent_of_the_mean_size": 17.8, "mean_absolute_difference_in_changes_between_members_as_percent_of_their_mean_size": 0.0}, "RPBE against r²SCAN+rVV10": {"on_each_member's_sign": {"agree": 2, "disagree": 0}, "on_each_pair's_order": {"agree": 1, "disagree": 0}, "mean_difference": -0.355, "mean_absolute_difference_as_percent_of_the_mean_size": 20.3, "mean_absolute_difference_in_changes_between_members_as_percent_of_their_mean_size": 1.0}}}]}